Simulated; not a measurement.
{"formula": "RbBaPuBr6", "space_group": "P-31c", "property": "electric field gradients and quadrupole couplings", "method": {"name": "r²SCAN+U (U = 1 eV on Pu)", "program": "dft", "known_error": "In our tests on 74 crystals, none a known magnet or with a U, 83 quadrupole couplings lay typically 10% from the measured ones, but small ones can be far off, and in four salts with nearly degenerate d orbitals Fe's Mössbauer splittings were mostly 1.6 to 3 times too large."}, "notes": ["The gradients are for atoms at rest. Vzz is the tensor's principal value of largest size. A coupling is the size of eQVzz/h, for the isotope's tabulated quadrupole moment Q (Stone, IAEA, INDC(NDS)-0833, 2021).", "Spin–orbit coupling is left out, which can move the gradients at and beside Pu. In our tests it moved some heavy elements' by next to nothing, and Bi's in Bi₂Se₃ by over half.", "The remaining notes are on the crystal's structure and ground state.", "With spin–orbit coupling a gap in r²SCAN+U is usually too narrow, so it needn't be nearer the real one than the gap without.", "r²SCAN+U can choose the wrong magnetic order, or give one to a crystal that really has none."], "caution": "Some of these results are doubtful; see the notes after them.", "structure": {"cell": {"a": 8.087, "c": 13.82}, "sites": [["Rb", "2b", 0, 0, 0], ["Ba", "2c", "1/3", "2/3", 0.25], ["Pu", "2d", "2/3", "1/3", 0.25], ["Br", "12i", 0.0312, 0.3798, 0.6314]], "relaxed_in": "r²SCAN+U (U = 1 eV on Pu)", "starting_structure": "a calculated one from the Alexandria database"}, "values": {"sites": {"Rb": {"Vzz_1e21_V_per_m2": 0.79, "asymmetry": 0.17, "isotope": "87Rb", "quadrupole_coupling_size_MHz": 2.56, "highest_NQR_line_MHz": 1.28}, "Ba": {"Vzz_1e21_V_per_m2": 4.69, "asymmetry": 0.07, "isotope": "137Ba", "quadrupole_coupling_size_MHz": 26.8, "highest_NQR_line_MHz": 13.4}, "Pu": {"Vzz_1e21_V_per_m2": null}, "Br": {"Vzz_1e21_V_per_m2": 7.91, "asymmetry": 0.84, "isotope": "79Br", "quadrupole_coupling_size_MHz": 59.0, "highest_NQR_line_MHz": 32.8}}}, "ground_state": {"method": "r²SCAN+U", "program": "dft", "energy_above_hull_meV_per_atom": 44, "magnetic_order": "ferromagnetic", "kind_of_order_is_decided_in_this_method": false}, "notes_on_the_results": {"notes": ["In 10²¹ V/m², Vzz comes out as +7.21 (asymmetry 0.22) at Pu. That isn't given as a value, since the f shell may be partly filled, and this calculation can't be relied on for which of its orbitals are filled.", "By Löwdin's projections, Br's p orbital along the axis of Vzz holds 1.77 electrons, and the two across it 1.84 each on average. These counts move charge from anions to cations, so they compare only between sites with like neighbours, and to about 0.03 electron. In our tests an imbalance of under 0.2 electron followed the gradient poorly.", "The gradients are those of the magnetic state, whose order, uneven filling of the orbitals or slight distortion can give a site a gradient or an asymmetry that the structure's symmetry forbids. Where it makes a site's atoms differ, the largest is given. Vzz runs from −6.19 to +7.91 at Br. An NQR line leaves out the hyperfine field of that order, which would split it.", "Where the asymmetry is near 1, Vzz's sign and axis say little.", "The remaining notes are on the crystal's structure and ground state.", "The ground state's moments on plutonium are the spins alone, without the orbital moments that spin–orbit coupling brings. The real moments on plutonium, and their order, may be quite different, or they may vanish.", "The magnetic order is undecided, since the lowest states are too close to rank with confidence. The spins lie 8.1 Å or more apart and hardly couple, so they would be paramagnetic at all but the lowest temperatures.", "An order of the f orbitals strains the crystal by up to 0.3% and shifts atoms by up to 0.02 Å, which is averaged out in the structure that is given.", "The electrons with a U may settle in several states, and this is the lowest that a search found in this cell."]}, "run_times": {"this_property": ["r²SCAN+U single point with electric field gradients (18 atoms, 48 k-points, spin-polarised): 95 s on 16 vCPUs (Intel Xeon).", "r²SCAN+U single point (18 atoms, 48 k-points, spin-polarised): 2.2 min on 16 vCPUs (Intel Xeon).", "Together these used 61 vCPU-minutes."]}}